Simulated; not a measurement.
{"formula": "PdCr3Te8", "space_group": "R-3m", "property": "Bader charges", "method": {"name": "r²SCAN+rVV10, with Bader's analysis of the density", "program": "our DFT code", "known_error": "In our tests on over 100 crystals, our DFT code's and VASP's mean charges of an element differed by 0.01 e in the median, and by about 0.3 e at most, in perchlorates, where our DFT code's match a calculation with all the electrons."}, "notes": ["Sites are numbered by element in the order of the structure's list, and are given only where an element's atoms differ by 0.05 e or more.", "A Bader charge is not an oxidation state: in a salt it's usually smaller, and in an alloy it also counts how the atoms share the space.", "Our own script averages the atoms' charges, and gives any maximum of the density on a bond between two like atoms of a non-metal or metalloid to those atoms.", "Electrons between the atoms, as in an electride, count as an atom's unless the density has a maximum there.", "The values leave out spin–orbit coupling.", "The remaining notes are on the crystal's structure and ground state.", "r²SCAN+rVV10 can give a metal moments that are too large, or that the real one lacks, and can choose the wrong order."], "values": {"mean_charges_e": {"Pd": -0.13, "Cr": 0.94, "Te": -0.34}, "charges_of_unlike_sites_e": {"Te1": -0.47, "Te2": -0.29}, "mean_basin_volumes_Å3": {"Pd": 17.6, "Cr": 11.8, "Te": 33.3}}, "structure": {"cell": {"a": 7.603, "c": 19.124}, "sites": [["Pd", "3a", 0, 0, 0], ["Cr", "9e", 0.5, 0, 0], ["Te", "6c", 0, 0, 0.251], ["Te", "18h", 0.1661, 0.8339, 0.5847]], "relaxed_in": "r²SCAN+rVV10", "starting_structure": "a calculated one from the Alexandria database"}, "ground_state": {"method": "r²SCAN+rVV10", "program": "our DFT code", "energy_above_hull_meV_per_atom": 43, "magnetic_order": "ferromagnetic"}, "run_times": {"this_property": ["Our DFT code, r²SCAN+rVV10 single point with Bader charges (12 atoms, 400 k-points, spin-polarised): 33 s on 16 vCPUs (AMD EPYC)."]}}